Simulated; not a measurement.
{"formula": "Mn2CuSnGe", "space_group": "Pmma", "property": "Mössbauer parameters", "of": {"nucleus": "119Sn"}, "method": {"name": "r²SCAN", "program": "dft", "known_error": "In our tests its isomer shifts missed 27 measured ones by 0.12 mm/s on average, and its splittings were typically a quarter off, and too large for tin(II)."}, "notes": ["The parameters are for atoms at rest. Velocities are for the γ ray of 23.87 keV. The splitting has the sign of eQVzz, for the excited level's tabulated quadrupole moment Q of −132 mb (Stone, IAEA, INDC(NDS)-0833, 2021).", "The hyperfine field rests on the calculated magnetic order, leaves out its orbital and dipolar parts, and isn't given as a value. At Sb in Pd₂MnSb it was 15% too large (Phys. Rev. C 13, OSTI 7362589).", "The isomer shift is against CaSnO₃ or SnO₂, from the density at the nucleus by a straight line that is fitted to the measured shifts of 27 sites. How well it ranks similar crystals hasn't been tested.", "Spin–orbit coupling is left out, which can move the gradients at and beside Sn. In our tests it moved some heavy elements' by next to nothing, and Bi's in Bi₂Se₃ by over half.", "The gradients are those of the magnetic state, whose order, uneven filling of the orbitals or slight distortion can give a site a gradient or an asymmetry that the structure's symmetry forbids.", "The remaining notes are on the crystal's structure and ground state.", "r²SCAN puts grey tin, the reference for Sn, about 0.1 eV per atom too far below white tin, the metal (against the real difference in Mehl et al., arXiv:2010.07168). So a metal's formation energy can be about 0.1 eV too high for each Sn atom, as our fit to measured intermetallics also finds, with a wide scatter. That changes its energy above the hull only where elemental Sn is a competing phase.", "r²SCAN can give a metal moments that are too large, or that the real one lacks, and can choose the wrong order.", "r²SCAN's large moments on Mn made several metals' volumes over 5% too large in our tests."], "structure": {"cell": {"a": 5.159, "b": 4.367, "c": 7.129}, "sites": [["Mn", "2a", 0, 0, 0], ["Mn", "2e", 0.25, 0, 0.3662], ["Cu", "2d", 0, 0.5, 0.5], ["Sn", "2f", 0.25, 0.5, 0.1374], ["Ge", "2e", 0.25, 0, 0.7013]], "relaxed_in": "r²SCAN", "starting_structure": "a calculated one, made by putting other elements into a structure from the Materials Project or the Crystallography Open Database and relaxing it with the learned potential PET-OMat"}, "values": {"sites": {"Sn": {"isomer_shift_mm_per_s": 1.78, "quadrupole_splitting_mm_per_s": 1.65, "Vzz_1e21_V_per_m2": -19.7, "asymmetry": 0.24, "Vzz_axis": "along b", "contact_hyperfine_field_T": null}}}, "ground_state": {"method": "r²SCAN", "program": "dft", "energy_above_hull_meV_per_atom": 75, "magnetic_order": "antiferromagnetic"}, "notes_on_the_results": {"notes": ["At Sn the calculation gives a contact hyperfine field of size 46.2 T.", "By Löwdin's projections, Sn's valence shell holds 1.49 s and 3.05 p electrons, of which the p orbital along the axis of Vzz holds 1.15 electrons, and the two across it 0.95 each on average. These counts move charge from anions to cations, so they compare only between sites with like neighbours, and to about 0.03 electron. In our tests an imbalance of under 0.2 electron followed the gradient poorly. In a few test crystals an s electron was worth about +3.6 mm/s of shift, and a p electron −0.4."]}, "run_times": {"this_property": ["r²SCAN single point with electric field gradients, 2 runs (20 atoms, spin-polarised): 78 s (288 k-points) and 2.1 min (594 k-points) on 16 vCPUs (AMD EPYC).", "r²SCAN single point (20 atoms, 288 k-points, spin-polarised): 96 s on 16 vCPUs (AMD EPYC).", "Together these used 80 vCPU-minutes."]}}